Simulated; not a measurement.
{"formula": "Mg14MnSn", "space_group": "Amm2", "property": "relaxed structure and formation energy", "method": {"name": "r²SCAN", "program": "dft", "known_error": "On magnetic metals in our tests, it missed measured formation enthalpies by 0.08 eV per atom and volumes by 2% on average. Its competing phases and elements may have used any of our builds. Put on one zero, their energies agreed within 0.13 meV per atom in nine of ten, but about one magnetic run in fifty ended in another state."}, "notes": ["A learned potential took the relaxation's first steps, and DFT finished it. No distortion of lower symmetry was looked for, except any that an order of spins or orbitals brings, so the crystal may be unstable against one.", "The values with spin–orbit coupling rest on a further run, with no atom moved and the spins started along c. All the others leave it out.", "The hull is built from a list of measured and predicted phases of these elements, in the same method. Most of those were relaxed by a learned potential and then loosely by DFT, which in a few left the potential's cell as it was.", "In our tests the cohesive energies of 22 transition metals missed by 0.4 eV per atom on average, and a compound carries its elements' errors in proportion.", "The states at the Fermi level are averaged over about 0.1 eV.", "A label such as Mg1 counts that element's sites, in the structure's order.", "The relaxed crystal is itself among the listed phases, one from the Materials Project.", "r²SCAN puts grey tin, the reference for Sn, about 0.1 eV per atom too far below white tin, the metal (against the real difference in Mehl et al., arXiv:2010.07168). So a metal's formation energy can be about 0.1 eV too high for each Sn atom, as our fit to measured intermetallics also finds, with a wide scatter. That changes its energy above the hull only where elemental Sn is a competing phase.", "r²SCAN can give a metal moments that are too large, or that the real one lacks, and can choose the wrong order."], "caution": "Some of these results are doubtful; see the notes after them.", "values": {"formation_energy_eV_per_atom": -0.002, "energy_above_hull_meV_per_atom": 48, "cohesive_energy_eV_per_atom": 1.9, "band_gap_eV": 0.0, "states_at_fermi_level_per_eV_per_atom": 0.37, "unenhanced_sommerfeld_coefficient_mJ_per_K2_per_mol_of_atoms": 0.88, "density_g_per_cm3": 2.43, "volume_Å3_per_atom": 21.97, "magnetic_order": "antiferromagnetic", "kind_of_order_is_decided_in_this_method": false, "net_moment_μB_per_formula_unit": 0.0, "formation_energy_with_spin_orbit_eV_per_atom": -0.002, "band_gap_with_spin_orbit_eV": 0.0, "states_at_fermi_level_with_spin_orbit_per_eV_per_atom": 0.37, "dimensions_of_bonding": 3, "is_polar": true, "nearest_neighbours_Å": {"Mg–Mg": 3.08, "Mg–Mn": 3.08, "Mg–Sn": 3.11}, "neighbours": {"Mg1, Mg2 and Mg5": "12 Mg at 3.13 to 3.20 Å [anticuboctahedron]", "Mg3": "11 Mg (2 at 3.13, 7 at 3.14 and 2 at 3.17 Å) and 1 Sn at 3.14 Å [anticuboctahedron]", "Mg4": "1 Mn at 3.08 Å and 11 Mg at 3.11 to 3.20 Å [anticuboctahedron]", "Mg6": "8 Mg at 3.11 to 3.15 Å, 2 Mn at 3.12 and 3.19 Å and 2 Sn at 3.13 and 3.18 Å [anticuboctahedron]", "Mg7": "10 Mg at 3.08 to 3.20 Å, 1 Mn at 3.08 Å and 1 Sn at 3.11 Å [anticuboctahedron]", "Mn": "10 Mg (6 at 3.08, 2 at 3.12 and 2 at 3.19 Å) and 2 Sn at 3.14 Å [anticuboctahedron]", "Sn": "10 Mg at 3.11 to 3.18 Å and 2 Mn at 3.14 Å [anticuboctahedron]"}, "lowest_mixture_of_other_formulas": [{"formula": "Mg", "share_of_atoms": 0.688}, {"formula": "Mg2Sn", "space_group": "Fm-3m", "share_of_atoms": 0.188, "formation_energy_eV_per_atom": -0.26, "structure_is_from": "the Materials Project"}, {"formula": "MgMn", "space_group": "Fd-3m", "share_of_atoms": 0.125, "formation_energy_eV_per_atom": -0.008, "structure_is_by_analogy": true}], "energy_above_that_mixture_meV_per_atom": 48}, "structure": {"cell": {"a": 10.233, "b": 6.275, "c": 10.949}, "sites": [["Mg", "2a", 0, 0, 0], ["Mg", "2a", 0, 0, 0.4997], ["Mg", "4c", 0.249, 0, 0.6669], ["Mg", "4c", 0.2535, 0, 0.1637], ["Mg", "4d", 0, 0.2494, 0.2511], ["Mg", "4e", 0.5, 0.2509, 0.7488], ["Mg", "8f", 0.2555, 0.2454, 0.9168], ["Mn", "2b", 0.5, 0, 0.0021], ["Sn", "2b", 0.5, 0, 0.5015]], "relaxed_in": "r²SCAN", "before_relaxation": {"source": "a calculated one from the Alexandria database", "space_group": "Amm2", "cell": {"a": 10.236, "b": 6.248, "c": 11.079}, "sites": [["Mg", "2a", 0, 0, 0], ["Mg", "2a", 0, 0, 0.4995], ["Mg", "4c", 0.2479, 0, 0.6664], ["Mg", "4c", 0.2562, 0, 0.1616], ["Mg", "4d", 0, 0.2485, 0.251], ["Mg", "4e", 0.5, 0.2499, 0.7491], ["Mg", "8f", 0.2573, 0.2447, 0.9158], ["Mn", "2b", 0.5, 0, 0.0018], ["Sn", "2b", 0.5, 0, 0.5032]]}}, "notes_on_the_results": {"notes": ["The formation energy is relative to hcp Mg, antiferromagnetic δ-Mn (lower in r²SCAN than its usual form) and grey Sn.", "Another structure of this formula, one from the Materials Project in space group P-6m2, lies 1 meV per atom above the crystal, which counts as a tie, and has nearly the same volume.", "The magnetic order is undecided, since the lowest states are too close to rank with confidence."]}, "run_times": {"relaxation_and_ground_state": ["The learned potential PET-OMat, first guess at the structure, which DFT may not use (16 atoms): 11 s on 4 vCPUs (AMD EPYC).", "r²SCAN single point (16 atoms, 32 k-points, spin-polarised): 37 s on 4 vCPUs (Intel Xeon).", "r²SCAN single point, 10 runs (spin-polarised): from 9 s (16 atoms, 144 k-points, light settings) to 2.0 min (16 atoms, 648 k-points) on 16 vCPUs, summing to 6.8 min.", "r²SCAN relaxation, 3 runs (spin-polarised, 4 steps): from 20 s (16 atoms, 120 k-points) to 93 s (32 atoms, 324 k-points) on 16 vCPUs (AMD EPYC), summing to 3.0 min.", "r²SCAN single point (32 atoms, 324 k-points, spin-polarised): 9.7 min on 32 vCPUs (Intel Xeon).", "r²SCAN relaxation (32 atoms, 324 k-points, spin-polarised, 3 steps): 19 min on 32 vCPUs (Intel Xeon).", "r²SCAN single point with band energies (32 atoms, 324 k-points, bands at 84 k-points, spin-polarised): 1.9 min on 16 vCPUs (AMD EPYC).", "r²SCAN single point with density of states (32 atoms, 30 k-points, 240-point k-mesh for the density of states, spin-polarised): 42 s on 16 vCPUs (AMD EPYC).", "r²SCAN+SOC single point with density of states (32 atoms, 30 k-points, 240-point k-mesh for the density of states): 1.9 min on 16 vCPUs (AMD EPYC).", "Together these used 19 vCPU-hours."]}}